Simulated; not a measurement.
{"material": "C2/m NbSb₂(10-1) on P6/mmm NbAu₂(10-10)", "family": "joints between two conductors", "design": {"substrate": "NbAu2", "film": "NbSb2", "fit": 1}, "method": "One abrupt interface between two stoichiometric slabs in vacuum, at 0 K, with the film strained to the substrate. Indices are on the axes of each space group's standard setting. Each crystal was relaxed beforehand in r²SCAN+rVV10 in VASP. The learned potential PET-MAD ranked its faces and endings, and with D3 chose the arrangement, and but for magnetic metals and some other magnets set the film's thinning and inner displacements and each slab's far face, which DFT holds as they are. r²SCAN+rVV10 in our DFT code (PAW, 480 eV, dipole correction) relaxed up to 6 Å on each side of the interface, and the same atoms of each slab alone, for up to three pairs of endings. The values are those of the pair with the highest work of separation less the cost of its two cuts, which is the potential's less what the bare slabs gain in DFT.", "check_against_measurements": {"summary": "The works were compared with published values for 30 pairs. The 6 pairs of solid elements, whose values rest on estimated surface energies, were 0.27 J/m² off (root mean square), but the 24 of a metal on a carbide, nitride or boride, mostly measured as liquid drops and then raised by 28% (the median by which the solid metals' calculated surface energies exceed their liquids' measured surface tensions), were 1.3 J/m² too high on average, and their differences hardly beat predicting none (1.15 against 1.26 J/m²). The work functions of 41 faces, nearly all of elements, were 0.31 eV off, and 0.11 eV too low on average. Works between other compounds, and the distance, are unchecked. About a fifth of the library was added after this comparison: most of its magnets, ordered alloys and semimetals, every crystal of over 24 atoms, and those with Pr, Nd or a noble gas.", "properties": {"work of separation": {"bar": "missed, with an error in a change of 1.18 J/m², against a bar of 0.45 and 1.44 for predicting no change", "least_change_taken_as_resolved": "1.45 J/m²"}, "contact potential": {"bar": "missed, with an error in a change of 0.41 eV, against a bar of 0.30 and 0.82 for predicting no change", "least_change_taken_as_resolved": "0.45 eV"}}}, "warnings": ["Nothing tests how far the two crystals would react in time, or whether this interface could be grown. Other faces, endings or oxygen contents can give very different values."], "caution": "Some of these results are doubtful; see the notes after them.", "substrate": {"formula": "NbAu2", "space_group": "P6/mmm", "lattice_lengths_A": [4.65, 4.65, 2.733], "face": "(10-10)", "cells_in_the_ending": 1, "outer_planes_before_relaxing": "Nb, Au at 1.3 Å, Au at 2.7 Å", "on_the_relaxed_bare_face": "each element's outermost atom lies at a depth of 0.0 Å for Nb and 0.9 Å for Au", "bare_work_function_eV": 4.07}, "film": {"formula": "NbSb2", "space_group": "C2/m", "lattice_lengths_A": [10.262, 3.658, 8.371], "face": "(10-1)", "cells_in_the_ending": 1, "outer_planes_before_relaxing": "Sb, Sb at 0.7 Å, Nb at 1.3 Å, Nb at 1.9 Å", "on_the_relaxed_bare_face": "each element's outermost atom lies at a depth of 0.0 Å for Sb and 1.3 Å for Nb", "note": "The lattice lengths are the unstrained crystal's, and the bare levels the strained film's.", "bare_work_function_eV": 4.88}, "fit": "3 cells of NbSb₂(10-1) on 8 of NbAu₂(10-10), with [101] along [1-210], in 101.7 Å² and 126 atoms; the film is strained by −0.4% and −1.6% in the plane and +0.8% along its normal", "values": {"work_of_separation_J_per_m2": 2.71, "shortest_distance_across_A": 2.71, "contact_potential_eV": 0.81}, "standard_errors": {}, "definitions": {"work_of_separation_J_per_m2": "The energy to part the interface into two relaxed slabs, with the film still strained.", "shortest_distance_across_A": "The shortest distance between an atom of the substrate and one of the film.", "contact_potential_eV": "The film's work function less the substrate's, on the bare faces that join."}, "search": ["the learned potential PET-MAD, with D3's dispersion, relaxed 30 placings of 3 pairs of endings, and has a work of separation of 3.10 J/m² for this one", "NbAu₂ ends, before relaxing and in one cell of its face, in Nb, Au at 1.3 Å, Au at 2.7 Å", "NbSb₂ ends, before relaxing and in one cell of its face, in Sb, Sb at 0.7 Å, Nb at 1.3 Å, Nb at 1.9 Å"], "other_endings": ["in the same DFT with NbAu₂ ending in Au, Nb at 1.3 Å, Au at 2.7 Å, which ranks 0.19 J/m² behind: contact potential −0.51 eV and work of separation 2.34 J/m², with a bare work function of 5.39 eV for NbAu₂ and Sb–Au nearest across (its joined cell's furthest atom, of Sb, moved 0.45 Å)", "in the same DFT with NbAu₂ ending in Au, Au at 1.3 Å, Nb at 2.7 Å, which ranks 1.00 J/m² behind: contact potential +0.59 eV and work of separation 1.72 J/m², with a bare work function of 4.29 eV for NbAu₂ and Sb–Au nearest across (its joined cell's furthest atom, of Au, moved 0.72 Å)"], "bonding": "shortest distance across 2.71 Å (Sb–Au, the film's atom first); contacts within 1.17 times their covalent radii and 0.7 Å of both atoms' shortest: Sb–Au 5.9 per nm² at 2.71–3.20 Å, Sb–Nb 19.7 per nm² at 2.73–3.42 Å, Nb–Nb 7.9 per nm² at 2.85–3.34 Å", "structure": {"cell_A": [[0.0, 9.301, 0.0], [-10.934, 0.0, 0.0], [0.0, 0.0, 36.0]], "symbols": "Au Au Nb Au Au Nb Au Au Nb Au Au Nb Au Au Nb Au Au Nb Au Au Nb Au Au Nb Au Au Nb Au Au Nb Au Au Nb Au Au Nb Au Au Nb Au Au Nb Au Au Nb Au Au Nb Au Au Nb Au Au Nb Au Au Nb Au Au Nb Au Au Nb Au Au Nb Au Au Nb Au Au Nb Sb Sb Nb Nb Sb Sb Sb Sb Nb Nb Sb Sb Sb Sb Nb Nb Sb Sb Sb Sb Nb Nb Sb Sb Sb Sb Nb Nb Sb Sb Sb Sb Nb Nb Sb Sb Sb Sb Nb Nb Sb Sb Sb Sb Nb Nb Sb Sb Sb Sb Nb Nb Sb Sb", "substrate_atoms": 72, "positions_from_the_learned_potential_A": [[-6.82, 0.0, 6.55], [-6.83, 2.33, 7.91], [-8.2, 0.0, 9.19], [-6.83, 2.33, 10.59], [-6.83, 4.65, 11.88], [-8.2, 2.34, 13.2], [-6.84, 9.22, 14.51], [-6.84, 2.38, 15.81], [-8.18, 0.08, 16.97], [-6.82, 4.65, 6.55], [-6.83, 6.98, 7.91], [-8.2, 4.66, 9.19], [-6.83, 6.98, 10.59], [-6.83, 9.3, 11.88], [-8.21, 6.97, 13.23], [-6.84, 4.76, 14.6], [-6.84, 6.97, 16.15], [-8.27, 5.14, 17.9], [-4.09, 0.0, 6.55], [-4.1, 2.33, 7.91], [-5.46, 0.0, 9.19], [-4.1, 2.33, 10.59], [-4.1, 4.65, 11.88], [-5.48, 2.34, 13.2], [-4.1, 9.2, 14.51], [-4.08, 2.32, 15.78], [-5.5, 0.08, 16.97], [-4.09, 4.65, 6.55], [-4.1, 6.98, 7.91], [-5.46, 4.66, 9.19], [-4.1, 6.98, 10.59], [-4.1, 9.3, 11.88], [-5.47, 6.97, 13.23], [-4.12, 4.71, 14.58], [-4.08, 6.96, 16.12], [-5.42, 5.15, 17.89], [-1.36, 0.0, 6.55], [-1.36, 2.33, 7.91], [-2.73, 0.0, 9.19], [-1.37, 2.33, 10.59], [-1.37, 4.65, 11.88], [-2.75, 2.34, 13.22], [-1.37, 9.09, 14.56], [-1.37, 2.27, 15.77], [-2.78, 0.04, 17.04], [-1.36, 4.65, 6.55], [-1.36, 6.98, 7.91], [-2.73, 4.66, 9.19], [-1.37, 6.98, 10.59], [-1.37, 9.3, 11.88], [-2.75, 6.95, 13.23], [-1.37, 4.74, 14.6], [-1.37, 6.84, 16.38], [-2.87, 4.54, 17.2], [-9.56, 0.0, 6.55], [-9.56, 2.33, 7.91], [-10.93, 0.0, 9.19], [-9.57, 2.33, 10.59], [-9.57, 4.65, 11.88], [-10.93, 2.34, 13.21], [-9.58, 9.2, 14.51], [-9.6, 2.31, 15.78], [-10.9, 0.04, 17.04], [-9.56, 4.65, 6.55], [-9.56, 6.98, 7.91], [-10.93, 4.66, 9.19], [-9.57, 6.98, 10.59], [-9.57, 9.3, 11.88], [-10.93, 6.94, 13.22], [-9.56, 4.71, 14.58], [-9.6, 6.95, 16.12], [-10.81, 4.53, 17.2], [-1.38, 4.5, 29.45], [-1.38, 8.28, 28.98], [-10.5, 6.34, 28.0], [-3.21, 3.37, 27.47], [-1.38, 1.15, 27.13], [-1.38, 5.11, 26.14], [-10.5, 7.78, 25.53], [-10.49, 2.32, 24.82], [-1.38, 0.25, 24.22], [-1.39, 6.52, 23.56], [-10.52, 4.42, 23.02], [-10.5, 8.33, 22.29], [-1.39, 1.69, 21.67], [-1.39, 5.57, 20.73], [-10.48, 3.49, 20.29], [-3.27, 0.47, 19.77], [-1.38, 7.81, 19.03], [-1.39, 2.32, 18.48], [-5.03, 4.5, 29.45], [-5.02, 8.28, 28.98], [-3.21, 6.34, 28.0], [-6.85, 3.37, 27.47], [-5.02, 1.15, 27.13], [-5.03, 5.11, 26.14], [-3.21, 7.78, 25.53], [-3.2, 2.32, 24.82], [-5.03, 0.25, 24.22], [-5.03, 6.52, 23.57], [-3.18, 4.42, 23.02], [-3.21, 8.33, 22.29], [-5.06, 1.69, 21.66], [-5.02, 5.52, 20.85], [-3.23, 3.49, 20.29], [-6.86, 0.46, 19.69], [-4.96, 7.73, 19.04], [-5.01, 2.4, 18.42], [-8.67, 4.5, 29.45], [-8.67, 8.28, 28.98], [-6.85, 6.34, 28.0], [-10.49, 3.37, 27.47], [-8.67, 1.15, 27.13], [-8.67, 5.11, 26.14], [-6.85, 7.78, 25.53], [-6.85, 2.32, 24.82], [-8.67, 0.25, 24.22], [-8.67, 6.52, 23.57], [-6.85, 4.42, 23.03], [-6.85, 8.33, 22.26], [-8.65, 1.69, 21.67], [-8.68, 5.52, 20.85], [-6.85, 3.49, 20.31], [-10.43, 0.47, 19.77], [-8.75, 7.73, 19.04], [-8.7, 2.4, 18.42]], "relaxed_positions_A": [[-6.82, 0.0, 6.55], [-6.83, 2.33, 7.91], [-8.2, 0.0, 9.19], [-6.83, 2.33, 10.59], [-6.83, 4.65, 11.88], [-8.19, 2.35, 13.24], [-6.84, 9.27, 14.51], [-6.84, 2.4, 15.89], [-8.15, 0.07, 17.0], [-6.82, 4.65, 6.55], [-6.83, 6.98, 7.91], [-8.2, 4.66, 9.19], [-6.83, 6.98, 10.59], [-6.83, 9.3, 11.88], [-8.2, 6.97, 13.27], [-6.84, 4.72, 14.58], [-6.84, 6.96, 16.12], [-8.22, 5.16, 17.92], [-4.09, 0.0, 6.55], [-4.1, 2.33, 7.91], [-5.46, 0.0, 9.19], [-4.1, 2.33, 10.59], [-4.1, 4.65, 11.88], [-5.48, 2.35, 13.24], [-4.1, 9.25, 14.52], [-4.08, 2.34, 15.86], [-5.52, 0.07, 17.0], [-4.09, 4.65, 6.55], [-4.1, 6.98, 7.91], [-5.46, 4.66, 9.19], [-4.1, 6.98, 10.59], [-4.1, 9.3, 11.88], [-5.47, 6.97, 13.27], [-4.11, 4.71, 14.59], [-4.07, 6.97, 16.09], [-5.47, 5.16, 17.93], [-1.36, 0.0, 6.55], [-1.36, 2.33, 7.91], [-2.73, 0.0, 9.19], [-1.37, 2.33, 10.59], [-1.37, 4.65, 11.88], [-2.75, 2.33, 13.27], [-1.37, 9.14, 14.57], [-1.37, 2.3, 15.85], [-2.79, 0.03, 17.06], [-1.36, 4.65, 6.55], [-1.36, 6.98, 7.91], [-2.73, 4.66, 9.19], [-1.37, 6.98, 10.59], [-1.37, 9.3, 11.88], [-2.76, 6.95, 13.27], [-1.37, 4.74, 14.61], [-1.37, 6.84, 16.43], [-2.95, 4.55, 17.25], [-9.56, 0.0, 6.55], [-9.56, 2.33, 7.91], [-10.93, 0.0, 9.19], [-9.57, 2.33, 10.59], [-9.57, 4.65, 11.88], [-10.92, 2.33, 13.27], [-9.58, 9.25, 14.52], [-9.59, 2.34, 15.86], [-10.89, 0.03, 17.06], [-9.56, 4.65, 6.55], [-9.56, 6.98, 7.91], [-10.93, 4.66, 9.19], [-9.57, 6.98, 10.59], [-9.57, 9.3, 11.88], [-10.91, 6.96, 13.27], [-9.56, 4.71, 14.59], [-9.61, 6.97, 16.09], [-10.75, 4.55, 17.25], [-1.38, 4.45, 29.57], [-1.38, 8.23, 29.09], [-10.5, 6.29, 28.12], [-3.2, 3.32, 27.58], [-1.38, 1.11, 27.24], [-1.38, 5.06, 26.26], [-10.49, 7.73, 25.65], [-10.49, 2.27, 24.94], [-1.38, 0.2, 24.34], [-1.38, 6.48, 23.66], [-10.51, 4.39, 23.11], [-10.51, 8.3, 22.39], [-1.38, 1.66, 21.75], [-1.38, 5.53, 20.8], [-10.46, 3.45, 20.39], [-3.25, 0.43, 19.85], [-1.38, 7.78, 19.07], [-1.38, 2.3, 18.55], [-5.02, 4.45, 29.57], [-5.02, 8.23, 29.09], [-3.21, 6.29, 28.12], [-6.85, 3.32, 27.58], [-5.02, 1.11, 27.24], [-5.03, 5.06, 26.26], [-3.2, 7.73, 25.65], [-3.2, 2.27, 24.94], [-5.03, 0.2, 24.34], [-5.03, 6.49, 23.68], [-3.19, 4.39, 23.11], [-3.19, 8.3, 22.39], [-5.04, 1.66, 21.75], [-5.03, 5.49, 20.92], [-3.24, 3.45, 20.39], [-6.85, 0.44, 19.82], [-5.0, 7.73, 19.13], [-5.03, 2.37, 18.51], [-8.67, 4.45, 29.57], [-8.67, 8.23, 29.09], [-6.85, 6.29, 28.12], [-10.49, 3.32, 27.58], [-8.67, 1.11, 27.24], [-8.67, 5.06, 26.26], [-6.85, 7.73, 25.65], [-6.85, 2.27, 24.94], [-8.67, 0.2, 24.34], [-8.67, 6.49, 23.68], [-6.85, 4.39, 23.13], [-6.85, 8.31, 22.39], [-8.66, 1.66, 21.75], [-8.67, 5.5, 20.92], [-6.85, 3.46, 20.43], [-10.45, 0.43, 19.85], [-8.7, 7.73, 19.12], [-8.67, 2.37, 18.51]], "largest_force_eV_per_A": 0.067}, "notes_on_the_results": {"warnings": ["NbSb₂ has few states at its Fermi level, which its faces, strain or doping can therefore move, and it's calculated without spin–orbit coupling.", "The crystals have begun to react or mix, and the values include that. These atoms have lost at least half of their shortest bonds to their own crystal, and are bonded to the other: 2 Nb of NbAu₂ (from Au to Sb)."]}, "run_times": ["structure search with the learned potential PET-MAD and D3 (126 atoms): 233 s on 16 vCPUs (AMD EPYC).", "r²SCAN+rVV10 relaxation of a slab in our DFT code, 7 runs (54 to 126 atoms): 68 to 1,470 s each on 16 vCPUs (Intel Xeon).", "r²SCAN+rVV10 single point of a slab in our DFT code, 3 runs (126 atoms): 288 to 366 s each on 60 vCPUs (AMD EPYC, Intel Xeon).", "r²SCAN+rVV10 single point of a slab in our DFT code, 4 runs (54 to 72 atoms): 115 to 363 s each on 16 vCPUs (Intel Xeon)."]}